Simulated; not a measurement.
{"formula": "InWO4F", "space_group": "C2/m", "property": "orbital make-up of the electronic states", "method": {"name": "r²SCAN, with Löwdin's projections of the states", "program": "our DFT code", "known_error": "In our tests on 61 crystals, our DFT code and VASP agreed within 0.05 eV on a centre and 1 point on a share nine times in ten, but another choice of orbitals often changes a share by 10 to 60% of itself, and typically moves a centre by 0.1 eV, or by 0.3 for an early metal's d and 0.7 for a metal's p."}, "notes": ["Our DFT code projects the states on free atoms' orbitals, made orthogonal by Löwdin's method, and our own script averages over energy, so counts and shares are approximate.", "A shell's centre is the mean energy of the middle 80% of its filled states, over all its element's atoms, and its marks are the means around their 10% and 90% points. Its count includes its share of the bonds, so a formally empty shell has one too.", "What a shell has below the lowest energy that is counted, as in the 2s bands of N, O and F, is left out, so its count can be short.", "Energies are from the valence-band top, and states are counted down to −12 eV, or −17 for In 5s. A shell may have gaps between its marks, so its centre is a mean and needn't be a level. Weight in a distant band can pull a mark far out, and the centre too.", "The shares of the highest filled and the lowest empty state are means over any states that are degenerate with them. Those within 0.3 eV can differ, since a flatter band nearby can outweigh that state.", "The rest of the states lies in shells that aren't named, such as most elements' outer s, or in no orbital, as between the atoms. Most metals' empty p shells aren't projected on, so their neighbours' counts and shares take in part of that weight.", "These states are calculated without spin–orbit coupling, which would split In 5p and W 5d.", "The remaining notes are on the crystal's structure and ground state.", "In a wide-gap oxide of Ti, V, Nb, Ta, Mo or W, the gap in r²SCAN is typically 0 to 15% below the measured edge of absorption, by our tests."], "structure": {"cell": {"a": 9.167, "b": 7.122, "c": 8.353, "beta": 118.08}, "sites": [["In", "4i", 0.1784, 0, 0.1911], ["W", "4i", 0.3625, 0, 0.7041], ["O", "4i", 0.2254, 0, 0.4672], ["O", "4i", 0.4315, 0, 0.2611], ["O", "8j", 0.1724, 0.2976, 0.1953], ["F", "4i", 0.0816, 0, 0.9074]], "relaxed_in": "r²SCAN", "starting_structure": "a calculated one from the Alexandria database"}, "values": {"filled_shells": {"In 5s": {"electrons_per_atom": 0.4, "centre_eV": -5.17, "lower_mark_eV": -5.4, "upper_mark_eV": -3.9}, "In 5p": {"electrons_per_atom": 0.6, "centre_eV": -3.43, "lower_mark_eV": -4.1, "upper_mark_eV": -1.3}, "W 5d": {"electrons_per_atom": 3.2, "centre_eV": -3.24, "lower_mark_eV": -4.6, "upper_mark_eV": -2.3}, "O 2p": {"electrons_per_atom": 4.8, "centre_eV": -1.73, "lower_mark_eV": -4.2, "upper_mark_eV": -0.3}, "F 2p": {"electrons_per_atom": 5.6, "centre_eV": -2.1, "lower_mark_eV": -3.9, "upper_mark_eV": -1.1}}, "shares_within_0.3_eV_of_the_valence_band_top_percent": {"O 2p": 96, "F 2p": 2, "the rest": 1}, "shares_within_0.3_eV_of_the_conduction_band_bottom_percent": {"W 5d": 42, "In 5s": 22, "O 2p": 18, "In 5p": 2, "F 2p": 2, "the rest": 14}, "shares_of_the_highest_filled_state_percent": {"O 2p": 98, "F 2p": 1, "the rest": 1}, "shares_of_the_lowest_empty_state_percent": {"W 5d": 38, "In 5s": 29, "O 2p": 15, "F 2p": 3, "In 5p": 1, "the rest": 13}}, "ground_state": {"method": "r²SCAN", "program": "our DFT code", "energy_above_hull_meV_per_atom": 29, "magnetic_order": "none"}, "run_times": {"this_property": ["Our DFT code, r²SCAN single point with density of states (14 atoms, 5×5×5 k-mesh, 11×11×11 k-mesh for the density of states): 30 s on 16 vCPUs (AMD EPYC)."]}}